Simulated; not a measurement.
{"material": "Ba(110) on SiC(110) (zinc blende structure)", "family": "metal films on ceramics with which they would react", "design": {"metal": "Ba(110)", "substrate": "SiC(110)"}, "interface": "Ba(110) on SiC(110) (zinc blende structure)", "metal_structure": "bcc", "model": "A clean film on a clean face, at 0 K. It is strained to a common cell with at least six of its atoms to a layer, and never to a smaller one or a multiple of that, even where the two lattices match, so it usually meets the face at many different sites. The work of adhesion is the work to part them, or twice the metal's surface energy if that is less. The contact angle follows from it by the Young–Dupré equation.", "method": "r²SCAN+rVV10 with PAW at 450 eV, in the DFT code. The learned potential PET-MAD searched for the face's reconstruction and the film's placing, and DFT relaxed the lowest that it found, with the ceramic's lower half held and the film's outer layers rigid. There is no dipole correction. Each material's crystal and surface energy, and an insulator's band edges, were calculated once beforehand, and aren't among this design's timed runs.", "check_against_measurements": {"summary": "This method failed its check. On 45 pairs that would react, changes in the work of adhesion were 1.3 J/m² from those of liquid drops, mostly read at second hand, where 0.45 was allowed and predicting none gives 0.94. Under half of the large changes had the right sign. The drops' works were divided by 0.78, for temperature. A real drop lies on the products of its reaction, while this film lies on the unreacted crystal. The angle was not scored, and the height and any barrier are unchecked.", "properties": {}}, "warnings": ["A barrier below about 1 eV may be no barrier at all, since r²SCAN's Fermi level stops near its own conduction edge, which lies up to 0.8 eV below HSE06's."], "caution": "Some of these results are doubtful; see the notes after them.", "work_of_adhesion_J_per_m2": 0.8, "work_to_part_J_per_m2": 2.03, "work_to_part_before_sides_relax_J_per_m2": 2.59, "work_to_part_by_PET_MAD_J_per_m2": 1.78, "given_back_as_sides_relax_J_per_m2": {"film": 0.15, "ceramic": 0.42}, "contact_angle_degrees": 0, "metal_surface_energy_J_per_m2": 0.4, "ceramic_surface_energy_mean_of_both_faces_J_per_m2": 3.4, "first_layer_above_highest_ceramic_atom_angstrom": 2.1, "first_layer_to_nearest_ceramic_atom": {"Ba–C": {"least_angstrom": 2.62, "mean_angstrom": 2.7, "film_atoms": 6, "film_atoms_near_the_least": 6, "near_means_within_angstrom": 0.35}, "Ba–Si": {"least_angstrom": 3.12, "mean_angstrom": 3.21, "film_atoms": 6, "film_atoms_near_the_least": 5, "near_means_within_angstrom": 0.35}}, "in_the_top_angstrom_of_a_cell_of_the_bare_face": "1 C and 1 Si", "area_angstrom2": 107.1, "film_principal_strains": [0.04, -0.0324], "angle_as_laid_between_film_shortest_in_plane_bond_and_face_shortest_repeat_degrees": 31.2, "k_mesh": [3, 3, 1], "electron_barrier_with_HSE06_edges_eV": 0.54, "ceramic_HSE06_gap_on_its_mesh_eV": 2.22, "barrier_range_over_the_middle_atoms_eV": 0.29, "barrier_definition": "The bulk's HSE06 conduction edge, lined up on the electrostatic potential at the slab's middle atoms, less the slab's r²SCAN+rVV10 Fermi level. The range is the span of those atoms' line-ups. That span is between single sites of a thin, relaxed slab, and isn't the mean's error. In 173 test designs the innermost atoms alone moved the mean by at most about 0.25 eV.", "bulk_HSE06_and_r2SCAN_edges_seconds_on_16_CPUs": 9, "structure_relaxed_by_PET_MAD": {"cell_angstrom": [[-9.231, -4.352, 0.0], [6.154, -8.703, 0.0], [0.0, 0.0, 31.924]], "elements": ["C", "C", "C", "C", "C", "C", "C", "C", "Si", "Si", "Si", "Si", "Si", "Si", "Si", "Si", "C", "C", "C", "C", "C", "C", "C", "C", "Si", "Si", "Si", "Si", "Si", "Si", "Si", "Si", "C", "C", "C", "C", "C", "C", "C", "C", "Si", "Si", "Si", "Si", "Si", "Si", "Si", "Si", "C", "C", "C", "C", "C", "C", "C", "C", "Si", "Si", "Si", "Si", "Si", "Si", "Si", "Si", "C", "C", "C", "C", "C", "C", "C", "C", "Si", "Si", "Si", "Si", "Si", "Si", "Si", "Si", "C", "C", "C", "C", "C", "C", "C", "C", "Si", "Si", "Si", "Si", "Si", "Si", "Si", "Si", "Ba", "Ba", "Ba", "Ba", "Ba", "Ba", "Ba", "Ba", "Ba", "Ba", "Ba", "Ba", "Ba", "Ba", "Ba", "Ba", "Ba", "Ba", "Ba", "Ba", "Ba", "Ba", "Ba", "Ba"], "positions_angstrom": [[1.545, -9.752, 5.5], [-1.532, -5.4, 5.5], [-1.532, -1.049, 5.5], [1.545, -5.4, 5.5], [-7.686, -5.4, 5.5], [-1.532, -9.752, 5.5], [-4.609, -9.752, 5.5], [-4.609, -5.4, 5.5], [-6.147, -4.551, 5.724], [-3.07, -8.902, 5.724], [-3.07, -4.551, 5.724], [0.007, -8.902, 5.724], [0.007, -4.551, 5.724], [0.007, -0.199, 5.724], [3.084, -8.902, 5.724], [3.084, -4.551, 5.724], [-6.15, -3.229, 7.006], [-3.073, -7.581, 7.006], [-3.073, -3.229, 7.006], [0.004, -7.581, 7.006], [0.004, -3.229, 7.006], [-3.073, -11.932, 7.006], [3.081, -7.581, 7.006], [-6.15, -7.581, 7.006], [1.542, -10.869, 6.974], [-1.535, -6.517, 6.974], [-1.535, -2.166, 6.974], [1.542, -6.517, 6.974], [-7.689, -6.517, 6.974], [-1.535, -10.869, 6.974], [-4.612, -10.869, 6.974], [-4.612, -6.517, 6.974], [1.538, -9.791, 8.569], [-1.539, -5.44, 8.569], [-1.539, -1.088, 8.569], [1.538, -5.44, 8.569], [-7.693, -5.44, 8.569], [-1.539, -9.791, 8.569], [-4.616, -9.791, 8.569], [-4.616, -5.44, 8.569], [-6.154, -4.352, 8.569], [-3.077, -8.703, 8.569], [-3.077, -4.352, 8.569], [0.0, -8.703, 8.569], [-0.0, -4.352, 8.569], [0.0, 0.0, 8.569], [3.077, -8.703, 8.569], [3.077, -4.352, 8.569], [-6.153, -3.266, 10.096], [-3.079, -7.619, 10.099], [-3.073, -3.27, 10.1], [0.007, -7.623, 10.103], [-0.001, -3.268, 10.121], [-3.082, -11.961, 10.105], [3.076, -7.62, 10.119], [-6.162, -7.612, 10.103], [-4.613, -2.181, 10.105], [-1.533, -6.542, 10.084], [-1.536, -2.177, 10.09], [1.542, -6.528, 10.107], [1.535, -2.17, 10.112], [-1.538, -10.882, 10.102], [4.608, -6.526, 10.107], [-4.622, -6.533, 10.107], [1.553, -9.794, 11.659], [-1.529, -5.431, 11.654], [-1.533, -1.05, 11.655], [1.545, -5.424, 11.651], [-7.709, -5.412, 11.649], [-1.538, -9.778, 11.645], [-4.638, -9.77, 11.646], [-4.624, -5.439, 11.655], [-6.154, -4.353, 11.66], [-3.088, -8.716, 11.657], [-3.092, -4.379, 11.646], [0.015, -8.731, 11.659], [0.018, -4.353, 11.697], [-3.068, -13.013, 11.688], [3.063, -8.687, 11.706], [-6.163, -8.676, 11.685], [-6.143, -3.264, 13.132], [-3.092, -7.603, 13.154], [-3.071, -3.285, 13.141], [0.017, -7.64, 13.151], [-0.0, -3.27, 13.256], [-3.082, -11.912, 13.204], [3.058, -7.635, 13.249], [-6.174, -7.588, 13.177], [-4.602, -2.279, 13.135], [-1.523, -6.779, 12.925], [-1.538, -2.391, 12.907], [1.531, -6.575, 13.141], [1.528, -2.182, 13.16], [-1.508, -10.953, 13.13], [4.573, -6.572, 13.137], [-4.634, -6.597, 13.169], [-4.276, -13.298, 15.208], [-3.106, -9.06, 15.406], [-0.975, -17.167, 15.504], [-0.061, -12.859, 15.563], [-8.232, -12.837, 15.506], [-5.08, -17.682, 15.22], [-6.556, -15.603, 19.197], [-5.546, -11.253, 19.231], [-3.213, -18.353, 19.393], [-2.206, -13.979, 19.388], [-1.161, -9.614, 19.447], [1.629, -15.585, 19.251], [-4.465, -14.704, 22.882], [-3.44, -10.352, 22.882], [-0.875, -16.88, 22.882], [0.15, -12.528, 22.882], [-8.055, -12.528, 22.882], [-5.491, -19.056, 22.882], [-6.773, -15.792, 26.424], [-5.747, -11.44, 26.424], [-3.183, -17.968, 26.424], [-2.158, -13.616, 26.424], [-1.132, -9.264, 26.424], [1.432, -15.792, 26.424]]}, "structure_relaxed_by_DFT": {"cell_angstrom": [[-9.231, -4.352, 0.0], [6.154, -8.703, 0.0], [0.0, 0.0, 31.924]], "elements": ["C", "C", "C", "C", "C", "C", "C", "C", "Si", "Si", "Si", "Si", "Si", "Si", "Si", "Si", "C", "C", "C", "C", "C", "C", "C", "C", "Si", "Si", "Si", "Si", "Si", "Si", "Si", "Si", "C", "C", "C", "C", "C", "C", "C", "C", "Si", "Si", "Si", "Si", "Si", "Si", "Si", "Si", "C", "C", "C", "C", "C", "C", "C", "C", "Si", "Si", "Si", "Si", "Si", "Si", "Si", "Si", "C", "C", "C", "C", "C", "C", "C", "C", "Si", "Si", "Si", "Si", "Si", "Si", "Si", "Si", "C", "C", "C", "C", "C", "C", "C", "C", "Si", "Si", "Si", "Si", "Si", "Si", "Si", "Si", "Ba", "Ba", "Ba", "Ba", "Ba", "Ba", "Ba", "Ba", "Ba", "Ba", "Ba", "Ba", "Ba", "Ba", "Ba", "Ba", "Ba", "Ba", "Ba", "Ba", "Ba", "Ba", "Ba", "Ba"], "positions_angstrom": [[1.545, -9.752, 5.5], [-1.532, -5.4, 5.5], [-1.532, -1.049, 5.5], [1.545, -5.4, 5.5], [-7.686, -5.4, 5.5], [-1.532, -9.752, 5.5], [-4.609, -9.752, 5.5], [-4.609, -5.4, 5.5], [-6.147, -4.551, 5.724], [-3.07, -8.902, 5.724], [-3.07, -4.551, 5.724], [0.007, -8.902, 5.724], [0.007, -4.551, 5.724], [0.007, -0.199, 5.724], [3.084, -8.902, 5.724], [3.084, -4.551, 5.724], [-6.15, -3.229, 7.006], [-3.073, -7.581, 7.006], [-3.073, -3.229, 7.006], [0.004, -7.581, 7.006], [0.004, -3.229, 7.006], [-3.073, -11.932, 7.006], [3.081, -7.581, 7.006], [-6.15, -7.581, 7.006], [1.542, -10.869, 6.974], [-1.535, -6.517, 6.974], [-1.535, -2.166, 6.974], [1.542, -6.517, 6.974], [-7.689, -6.517, 6.974], [-1.535, -10.869, 6.974], [-4.612, -10.869, 6.974], [-4.612, -6.517, 6.974], [1.538, -9.791, 8.569], [-1.539, -5.44, 8.569], [-1.539, -1.088, 8.569], [1.538, -5.44, 8.569], [-7.693, -5.44, 8.569], [-1.539, -9.791, 8.569], [-4.616, -9.791, 8.569], [-4.616, -5.44, 8.569], [-6.154, -4.352, 8.569], [-3.077, -8.703, 8.569], [-3.077, -4.352, 8.569], [0.0, -8.703, 8.569], [0.0, -4.352, 8.569], [0.0, 0.0, 8.569], [3.077, -8.703, 8.569], [3.077, -4.352, 8.569], [-6.154, -3.261, 10.092], [-3.082, -7.616, 10.098], [-3.074, -3.261, 10.096], [0.008, -7.618, 10.1], [0.001, -3.259, 10.114], [-3.084, -11.954, 10.105], [3.076, -7.612, 10.114], [-6.161, -7.606, 10.102], [-4.618, -2.177, 10.101], [-1.535, -6.545, 10.067], [-1.534, -2.174, 10.077], [1.542, -6.519, 10.109], [1.538, -2.16, 10.114], [-1.538, -10.877, 10.101], [4.608, -6.517, 10.108], [-4.623, -6.526, 10.108], [1.551, -9.791, 11.654], [-1.531, -5.428, 11.631], [-1.531, -1.042, 11.65], [1.547, -5.416, 11.654], [-7.707, -5.408, 11.65], [-1.541, -9.78, 11.641], [-4.64, -9.764, 11.655], [-4.623, -5.435, 11.649], [-6.153, -4.349, 11.655], [-3.089, -8.712, 11.659], [-3.1, -4.377, 11.636], [0.01, -8.732, 11.656], [0.021, -4.351, 11.684], [-3.06, -13.004, 11.686], [3.056, -8.686, 11.692], [-6.162, -8.66, 11.69], [-6.138, -3.251, 13.128], [-3.086, -7.589, 13.166], [-3.063, -3.291, 13.154], [0.009, -7.626, 13.16], [-0.008, -3.27, 13.253], [-3.09, -11.899, 13.212], [3.05, -7.654, 13.245], [-6.17, -7.57, 13.182], [-4.594, -2.294, 13.123], [-1.529, -6.829, 12.816], [-1.534, -2.457, 12.81], [1.535, -6.578, 13.145], [1.519, -2.175, 13.186], [-1.511, -10.969, 13.118], [4.557, -6.611, 13.115], [-4.627, -6.582, 13.192], [-4.228, -13.463, 15.135], [-3.121, -9.165, 15.367], [-0.972, -17.274, 15.489], [-0.031, -13.068, 15.494], [-8.201, -12.955, 15.469], [-5.074, -17.862, 15.153], [-6.626, -15.755, 19.175], [-5.621, -11.396, 19.251], [-3.173, -18.187, 19.346], [-2.177, -13.819, 19.347], [-1.111, -9.46, 19.387], [1.558, -15.733, 19.242], [-4.449, -14.74, 22.84], [-3.423, -10.388, 22.84], [-0.859, -16.915, 22.84], [0.167, -12.564, 22.84], [-8.039, -12.564, 22.84], [-5.474, -19.091, 22.84], [-6.757, -15.828, 26.382], [-5.731, -11.476, 26.382], [-3.167, -18.003, 26.382], [-2.141, -13.652, 26.382], [-1.115, -9.3, 26.382], [1.449, -15.828, 26.382]]}, "work_of_adhesion_is_capped": "The calculated work to part is larger than the metal's own work of cohesion, so the work of adhesion is the latter. The work to part is the interface's, and a margin of under about 0.1 J/m² doesn't settle which would break first.", "notes_on_the_results": {"warnings": ["The first layer's atoms have moved sideways against one another by 0.9 Å in rms, so that layer has turned or rearranged under the rest of the film, and the results are for that structure. In PET-MAD this placing takes 1.78 J/m² to part, against a median of 1.77 for all 16.", "By PET-MAD's energies of known phases, these two would react, by 0.20 eV an atom. This is their contact before any new phase has grown."]}, "run_times": ["search of a film's placings with PET-MAD (120 atoms): 121 s on 16 vCPUs (AMD EPYC).", "r²SCAN+rVV10 relaxation of a slab, 5 runs (24 to 120 atoms): 37 to 988 s each on 16 vCPUs (Intel Xeon).", "r²SCAN+rVV10 levels of a slab (120 atoms): 125 s on 16 vCPUs (Intel Xeon)."]}